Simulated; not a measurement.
{"formula": "Cs3Rb(TeO3)2", "space_group": "P-3m1", "property": "electric field gradients and quadrupole couplings", "method": {"name": "r²SCAN+rVV10", "program": "dft", "known_error": "In our tests on 74 crystals, 83 quadrupole couplings of various elements lay typically 10% from the measured ones, and within 25% four times in five, though small ones can be far off."}, "notes": ["The gradients are for atoms at rest. Vzz is the tensor's principal value of largest size. A coupling is the size of eQVzz/h, for the isotope's tabulated quadrupole moment Q (Stone, IAEA, INDC(NDS)-0833, 2021). A site's number counts its element's sites in the structure's order.", "Spin–orbit coupling is left out, which can move the gradients at and beside Te. In our tests it moved some heavy elements' by next to nothing, and Bi's in Bi₂Se₃ by over half.", "The remaining notes are on the crystal's structure and ground state.", "The gap in r²SCAN+rVV10 is typically 20 to 30% too narrow, by our tests."], "structure": {"cell": {"a": 6.611, "c": 7.858}, "sites": [["Cs", "1a", 0, 0, 0], ["Cs", "2d", "1/3", "2/3", 0.3598], ["Rb", "1b", 0, 0, 0.5], ["Te", "2d", "1/3", "2/3", 0.8308], ["O", "6i", 0.1892, 0.8108, 0.7227]], "relaxed_in": "r²SCAN+rVV10", "starting_structure": "a calculated one from the Alexandria database"}, "values": {"sites": {"Cs1": {"Vzz_1e21_V_per_m2": -13.3, "asymmetry": 0.0, "isotope": "133Cs", "quadrupole_coupling_size_MHz": 1.1, "highest_NQR_line_MHz": 0.236}, "Cs2": {"Vzz_1e21_V_per_m2": 3.1, "asymmetry": 0.0, "isotope": "133Cs", "quadrupole_coupling_size_MHz": 0.257, "highest_NQR_line_MHz": 0.055}, "Rb": {"Vzz_1e21_V_per_m2": -2.84, "asymmetry": 0.0, "Vzz_axis": "along c", "isotope": "87Rb", "quadrupole_coupling_size_MHz": 9.15, "highest_NQR_line_MHz": 4.58}, "Te": {"Vzz_1e21_V_per_m2": -37.1, "asymmetry": 0.0}, "O": {"Vzz_1e21_V_per_m2": 10.5, "asymmetry": 0.18, "isotope": "17O", "quadrupole_coupling_size_MHz": 6.5, "highest_NQR_line_MHz": 1.94}}}, "ground_state": {"method": "r²SCAN+rVV10", "program": "dft", "energy_above_hull_meV_per_atom": 0, "magnetic_order": "none"}, "run_times": {"this_property": ["r²SCAN+rVV10 single point with electric field gradients (12 atoms, 144 k-points): 25 s on 4 vCPUs (Intel Xeon)."]}}